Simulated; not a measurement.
{"formula": "ZnInGaO4", "space_group": "R3m", "property": "point defect", "of": {"defect": "Al on Zn's site"}, "method": {"name": "r²SCAN supercell at one k-point, searched from several starting structures in PBEsol, relaxed in VASP, given its energies by single points in our DFT code, corrected for its size, and set against HSE06's band edges, with VASP's changes of energy in a larger supercell of 175 atoms", "program": "VASP 6.6.1 for the supercells' structures, with our DFT code for their energies, our DFT code for the band edges and the permittivity, and pydefect 0.10.1 for the correction", "known_error": "Twenty donors' levels were 0.15 eV from measured ones on average, but the seven deeper than 0.1 eV were 0.4 off and the worst 1.4; formation energies were 0.5 eV off for Schottky and Frenkel pairs, nearly all in halides, and a like calculation of neutral oxygen vacancies was 0.8 eV off; those tests had no larger supercell. All those tests but the oxygen vacancies' had VASP's energies for the supercells, and not our DFT code's. The cells weren't relaxed again in our DFT code, which would usually change the energies only slightly."}, "notes": ["Charges from +1 to −1 were calculated, in a supercell of 63 atoms whose images lie 9.9 Å apart. There, at one mean-value k-point, away from Γ, VASP relaxed nine defect structures with PBEsol, and then, with r²SCAN, the best at each charge that the defect held. A relaxation stops, often at its first step in the second functional, once it is predicted to gain under 4 meV more in the first or 8 meV in the second, and that gain is counted. One that runs out of steps may have up to 50 meV left. The size correction (after Kumagai and Oba) uses a static permittivity of 9.4 to 13.0 by axis.", "The remaining notes are on the crystal's structure and ground state.", "The gap of an oxide of Zn, Cd, In or tetravalent Sn in r²SCAN is often half the real one."], "caution": "Some of these results are doubtful; see the notes after them.", "values": {"host_band_gap_eV": 3.01, "stable_charges": [1, 0], "further_charges_may_be_stable": true, "transition_levels": [{"charges": "+1/0", "above_valence_band_eV": 2.98, "below_conduction_band_eV": 0.03, "kind": "shallow donor"}], "formation_energy_with_fermi_level_at_valence_band_top_eV": {"+1": -2.71, "0": 0.27}, "formation_energy_with_fermi_level_in_mid_gap_eV": -1.21, "growth_for_these_energies": {"favours_the_defect": "most", "chemical_potentials_from_elements_at_0_K_eV": {"Al": -3.9, "Zn": -0.21}, "in_equilibrium_with": ["the phases into which the crystal would decompose, in its place", "solid In₂O₃ from the Materials Project", "solid ZnGa₂O₄ from the Materials Project", "solid InO from Alexandria", "solid ZnAl₂O₄ from the Materials Project"]}}, "structure": {"cell": {"a": 3.311, "c": 25.764}, "sites": [["Zn", "3a", 0, 0, 0], ["In", "3a", 0, 0, 0.2157], ["Ga", "3a", 0, 0, 0.4316], ["O", "3a", 0, 0, 0.0977], ["O", "3a", 0, 0, 0.3553], ["O", "3a", 0, 0, 0.5074], ["O", "3a", 0, 0, 0.9235]], "relaxed_in": "r²SCAN", "starting_structure": "a calculated one from the Materials Project"}, "ground_state": {"method": "r²SCAN", "program": "our DFT code", "energy_above_hull_meV_per_atom": 22, "magnetic_order": "none"}, "notes_on_the_results": {"notes": ["Aligned by the mean electrostatic potential, HSE06's valence-band top lies 0.96 eV below r²SCAN's, and its conduction-band bottom 0.29 eV above r²SCAN's, whose gap is 1.76 eV with the supercell's settings. Unless it is said below, a deep level stays put while those edges move, so its depth changes by that edge's shift.", "The formation energies and levels are from single points in our DFT code with r²SCAN, at the same k-point, on the structures that VASP relaxed: the perfect cell's and the defect's at a charge of +1. The elements' energies are our DFT code's too, as the chemical potentials are. The structures, the spins, the orbitals that decide which states count, the band masses and the changes in the larger supercell are VASP's. So are r²SCAN's own gap and band edges above.", "With r²SCAN, VASP also relaxed the states that are stable or nearly so in a larger supercell, of 175 atoms whose images lie 12.8 Å apart, and corrected them likewise. That changed their energies by −0.02 eV at +1. The results include those changes, while the structures and any other state's energy are the first cell's. Counting from the valence-band top, the first cell alone gave (+1/0) shallow, about 0.029 eV from the conduction-band bottom by a hydrogen-like model.", "The level (+1/0) is shallow: no deeper state of its electron was found by a search that began in PBEsol, and a hydrogen-like model with a calculated band mass of 0.23 free-electron masses binds it by roughly 0.029 eV.", "At a charge of +1, it has 4 O at 1.82 Å, where Zn had 4 O at 1.99 Å.", "These energies put the crystal 22 meV per atom above its competing phases of other formulas, which is within the functional's error, so it is taken as level with them, which narrows the chemical potentials' range or fixes them.", "At a charge of −1 each of the search's usual starting structures that settled in PBEsol left the extra electrons in its conduction band, which lies too low, or just below it, in an orbital that reaches far from the defect. In the perfect supercell, the best of nine other k-points puts the lowest empty level 1.12 eV higher than the usual one does. So four distorted starting structures were relaxed again at that k-point, whose total energies can't be set against the usual one's. None gave a settled structure with those electrons localised below the usual k-point's conduction band. A DX centre isn't ruled out.", "O₂ is taken as no richer than at 1000 K and 1 bar, and all else is at 0 K. With the Fermi level less than 2.71 eV above the valence-band top its energy is below zero, so it would form until it had pushed the Fermi level back.", "Only the nearest neighbours are listed, so longer bonds may be left out. HSE06 often makes so wide a gap too narrow, by a few tenths of an eV or, in the widest, by over 2 eV, so levels may lie further from one edge or both than is given, and one just inside the true gap may be missed. The edges' error also passes into the formation energies of charged states, and of those with a shallow or localised carrier."]}, "run_times": {"this_property": ["Our DFT code, r²SCAN single point, 3 runs: from 4 s (7 atoms, 121 k-points) to 24 s (63 atoms, 1 k-point, charged cell) on 4 vCPUs, summing to 42 s.", "Our DFT code, HSE06 single point with band energies (7 atoms, 121 k-points, bands at 3 k-points): 31 s on 16 vCPUs (AMD EPYC).", "Our DFT code, r²SCAN single point with band energies (7 atoms, 432 k-points, bands at 4 k-points): 5 s on 4 vCPUs (AMD EPYC).", "Our DFT code, r²SCAN DFPT Γ-point phonons, permittivity and Born charges with their ground state (7 atoms, 256 k-points, 256-point k-mesh for the density and further k-points of its own for the field's response): 15 s on 16 vCPUs (AMD EPYC).", "pydefect, finite-size charge corrections, 9 runs: 1 to 3 s each on 4 vCPUs (AMD EPYC), summing to 18 s.", "Its runs, timed or not, include those on the perfect crystal, and any on an element, but not those behind its hull of competing phases."]}}